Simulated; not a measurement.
{"formula": "K3Y2PuO6", "space_group": "C2/m", "property": "band gap", "method": {"name": "HSE06, without phonons or spin–orbit coupling", "program": "dft", "known_error": "We have no test on such magnets, and in our tests on four magnetic dioxides of actinides HSE06 missed the measured gap by 0.3 eV on average."}, "notes": ["Whether the gap is direct is judged in the zone of the magnetic cell, which is twice as large as the crystal's primitive cell and folds its bands.", "Spin–orbit coupling, which is left out, splits a partly filled f shell, and may change this gap markedly.", "The remaining notes are on the crystal's structure and ground state.", "A partly filled 5f shell has several states in r²SCAN, and a calculation can end in one that is up to 0.1 eV per atom above the lowest, with another gap and another ranking of the magnetic orders.", "r²SCAN puts the filled 5f levels of plutonium too high and the empty ones too low, so the real gap may be much wider than r²SCAN's, as it was by 1.5 to 2 eV in our tests of three dioxides.", "r²SCAN can choose the wrong magnetic order, or give one to a crystal that really has none."], "caution": "The crystal's structure or ground state is in some doubt; see the notes after the results.", "structure": {"cell": {"a": 6.054, "b": 10.539, "c": 6.515, "beta": 108}, "sites": [["K", "2a", 0, 0, 0], ["K", "4g", 0, 0.3328, 0], ["Y", "4h", 0, 0.167, 0.5], ["Pu", "2d", 0, 0.5, 0.5], ["O", "4i", 0.2212, 0, 0.6875], ["O", "8j", 0.2327, 0.3288, 0.6878]], "relaxed_in": "r²SCAN", "starting_structure": "a calculated one from the Alexandria database"}, "values": {"band_gap_eV": 2.84, "gap_type": "indirect, but nearly direct", "least_direct_gap_eV": 2.85, "band_gap_with_spin_orbit_eV": null}, "ground_state": {"method": "r²SCAN", "program": "dft", "energy_above_hull_meV_per_atom": 4, "band_gap_eV": 1.16, "band_gap_with_spin_orbit_eV": 0.99, "magnetic_order": "antiferromagnetic"}, "notes_on_the_results": {"notes": ["HSE06 with spin–orbit coupling isn't set up here for magnets. The change that the coupling makes in r²SCAN would leave a gap of 2.67 eV, but what it does to this partly filled shell there needn't hold in HSE06.", "The remaining notes are on the crystal's structure and ground state.", "The ground state's moments on plutonium are the spins alone, without the orbital moments that spin–orbit coupling brings. The real moments on plutonium, and their order, may be quite different, or they may vanish."]}, "run_times": {"this_property": ["HSE06 single point with band energies, 2 runs (24 atoms, 18 k-points, bands at 6 k-points, spin-polarised): 9.3 to 10 min each on 16 vCPUs (Intel Xeon).", "PBEsol+U single point, 2 runs (24 atoms, 8 k-points, spin-polarised): 71 to 81 s each on 4 vCPUs (Intel Xeon).", "PBEsol+U search for the lowest filling of the orbitals (24 atoms, 8 k-points, spin-polarised, light settings): 4.5 min on 4 vCPUs (Intel Xeon).", "Together these used 5.7 vCPU-hours."]}}